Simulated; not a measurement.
{"formula": "Sr2Ca5Sn3N2", "space_group": "Cmmm", "property": "plasma frequency and Fermi velocity", "method": {"name": "r²SCAN", "program": "The DFT code and BoltzTraP2 26.3.1", "known_error": "In our tests on 28 metals, its plasma frequencies missed the measured ones by 13% in the median and were mostly too high, most of all in the magnets Fe and FeSn, at 1.7 and 2.6 times the measured."}, "notes": ["BoltzTraP2 interpolated the bands from 330 irreducible k-points. The sums over the Fermi surface are at 300 K, without spin–orbit coupling. The plasma frequency is Drude's, unscreened. All electrons are taken to have one mean free path λ, which isn't calculated. Correlations that make electrons heavier are left out."], "caution": "Some of these results are doubtful; see the notes after them.", "structure": {"cell": {"a": 4.863, "b": 25.144, "c": 5.018}, "sites": [["Sr", "4i", 0, 0.1955, 0], ["Ca", "2a", 0, 0, 0], ["Ca", "4i", 0, 0.4072, 0], ["Ca", "4j", 0, 0.0897, 0.5], ["Sn", "2c", 0.5, 0, 0.5], ["Sn", "4j", 0, 0.2909, 0.5], ["N", "4i", 0, 0.0981, 0]], "relaxed_in": "r²SCAN", "starting_structure": "a calculated one from the Open Quantum Materials Database"}, "values": {"plasma_frequency_eV": 1.33, "rms_fermi_velocity_1e5_m_per_s": 4.21, "resistivity_times_mean_free_path_1e-16_ohm_m2": 137, "lowest_plasma_frequency_eV": 0.66, "highest_plasma_frequency_eV": 1.73, "resistivity_times_mean_free_path_along_best_axis_1e-16_ohm_m2": 86.0, "resistivity_times_mean_free_path_along_worst_axis_1e-16_ohm_m2": 360}, "ground_state": {"method": "r²SCAN", "program": "dft", "energy_above_hull_meV_per_atom": 6, "magnetic_order": "none"}, "notes_on_the_results": {"notes": ["The plasma frequency is 1.73 eV along a, 1.37 along c and 0.66 along b, with a root mean square of 1.33. On their own k-mesh, these sums have 0.098 states per eV and atom at the Fermi level.", "The resistivity times λ is 86.0 × 10⁻¹⁶ Ω m² along a, 134 along c and 360 along b, with a harmonic mean of 137.", "In this method it has few carriers, whose number rests on a slight overlap of the bands, so these figures are only rough."]}, "run_times": {"this_property": ["r²SCAN single point with band energies, 5 runs (12 atoms, 160 k-points): from 13 s (bands at 60 k-points) to 21 s (bands at 320 k-points) on 16 vCPUs (AMD EPYC), summing to 86 s.", "BoltzTraP2, band interpolation and Boltzmann transport, 3 runs (12 atoms, 5 bands): from 2 s (60 irreducible k-points) to 3 s (330 irreducible k-points) on 4 vCPUs (AMD EPYC), summing to 8 s.", "Together these used 23 vCPU-minutes."]}}